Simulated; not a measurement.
{"formula": "KLiSnF6", "space_group": "P-31c", "property": "band gap", "method": {"name": "HSE06, without phonons or spin–orbit coupling, but for the values that name the coupling", "program": "dft"}, "notes": ["The change that spin–orbit coupling makes to the gap is from HSE06 made self-consistent with it."], "structure": {"cell": {"a": 5.313, "c": 11.498}, "sites": [["K", "2b", 0, 0, 0], ["Li", "2c", "1/3", "2/3", 0.25], ["Sn", "2d", "2/3", "1/3", 0.25], ["F", "12i", 0.0091, 0.3773, 0.6539]], "relaxed_in": "r²SCAN", "starting_structure": "a calculated one from the Alexandria database"}, "values": {"band_gap_eV": 8.06, "gap_type": "indirect", "valence_top_at": "M", "conduction_bottom_at": "Γ", "least_direct_gap_eV": 8.1, "least_direct_gap_at": "Γ", "band_gap_with_spin_orbit_eV": 8.06, "gap_type_with_spin_orbit": "indirect, but nearly direct", "least_direct_gap_with_spin_orbit_eV": 8.09}, "ground_state": {"method": "r²SCAN", "program": "dft", "energy_above_hull_meV_per_atom": 14, "band_gap_eV": 6.62, "band_gap_with_spin_orbit_eV": 6.62, "magnetic_order": "none"}, "notes_on_the_results": {"on_the_method": {"known_error": "In our tests on 19 halides to which it gave over 6 eV, HSE06 was 2 eV narrower than the measured gap on average."}}, "run_times": {"this_property": ["HSE06 single point with band energies (18 atoms, 32 k-points, bands at 1 k-point): 19 s on 16 vCPUs (AMD EPYC).", "HSE06 single point (18 atoms, 32 k-points): 10 s on 16 vCPUs (AMD EPYC).", "HSE06+SOC single point (18 atoms, 32 k-points): 80 s on 16 vCPUs (AMD EPYC).", "Together these used 29 vCPU-minutes."]}}